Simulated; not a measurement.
{"formula": "Y2Ti2O5Se2", "space_group": "I4/mmm", "property": "phonon spectrum", "method": {"name": "harmonic phonons by finite displacements in r²SCAN", "program": "Our DFT code for the forces and phonopy 4.13 for the interpolation, with our own scripts for the force constants and sums", "known_error": "In our tests of r²SCAN, 11 of 136 crystals with a measured structure had an imaginary mode, and in 7 crystals whose lowest mode was at 20i to 73i cm⁻¹, VASP's lay within 9 cm⁻¹ of it."}, "notes": ["The force constants are from frozen waves at 4 distinct wavevectors, on a superlattice that is at least 7 Å across.", "The LO–TO splitting is from Born charges and ε∞ found by perturbation theory in our DFT code with r²SCAN.", "The optical frequencies at Γ are without the shift of the longitudinal modes.", "The dispersion's lines are in the reciprocal axes of the conventional cell, and run from Γ up to the wave that doubles the primitive cell. A point with * is interpolated, which is least sure for the lowest branches, and can make a real mode imaginary. At ζ = 0 the longitudinal modes have their shift for that direction. On a superlattice under 10 Å across, a low mode with * can be off by half or more, as one was in our test of HfVGe. Here the interpolation may well make the lowest modes too soft.", "Wavevectors q are in the reciprocal axes of the conventional cell."], "caution": "Some of these results are doubtful; see the notes after them.", "structure": {"cell": {"a": 3.797, "c": 24.133}, "sites": [["Y", "4e", 0, 0, 0.3439], ["Ti", "4e", 0, 0, 0.0745], ["O", "2a", 0, 0, 0], ["O", "8g", 0, 0.5, 0.0936], ["Se", "4e", 0, 0, 0.201]], "relaxed_in": "r²SCAN", "starting_structure": "a calculated one from the Alexandria database"}, "values": {"has_imaginary_modes": null, "highest_frequency_cm-1": 1015, "optical_frequencies_at_gamma_cm-1": [59, 59, 93, 120, 120, 123, 136, 136, 183, 183, 189, 189, 203, 208, 210, 210, 226, 226, 230, 230, 285, 298, 353, 411, 508, 508, 509, 509, 574, 858], "highest_longitudinal_frequency_at_gamma_cm-1": 1015, "frequencies_at_zone_boundary_cm-1": {"q = (0, 0, 1)": [33, 35, 35, 45, 45, 84, 125, 125, 133, 133, 174, 184, 184, 189, 189, 202, 211, 211, 214, 225, 225, 231, 231, 285, 298, 354, 493, 508, 508, 510, 510, 574, 1015], "q = (1/2, 0, 1/2)": [68, 88, 106, 112, 124, 131, 145, 146, 146, 156, 156, 167, 179, 188, 212, 227, 242, 310, 316, 317, 334, 354, 358, 375, 375, 443, 445, 470, 475, 486, 574, 711, 827], "q = (1/2, 1/2, 0)": [113, 120, 127, 128, 134, 139, 139, 139, 159, 159, 159, 160, 195, 202, 203, 208, 208, 320, 321, 346, 347, 413, 413, 425, 425, 436, 442, 450, 502, 504, 612, 775, 835]}, "dispersion_cm-1": {"(ζ, 0, 0)": {"ζ = 0": [0, 0, 0, 59, 59, 93, 120, 123, 136, 136, 138, 183, 184, 189, 189, 203, 209, 210, 223, 226, 226, 230, 285, 298, 353, 411, 412, 508, 508, 509, 574, 637, 858], "ζ = 1/2*": [77, 77, 110, 112, 124, 131, 145, 146, 146, 156, 156, 167, 180, 188, 212, 227, 242, 310, 316, 317, 334, 355, 357, 375, 375, 443, 445, 471, 474, 486, 574, 711, 827], "ζ = 1": [33, 35, 35, 45, 45, 84, 125, 125, 133, 133, 174, 184, 184, 189, 189, 202, 211, 211, 214, 225, 225, 231, 231, 285, 298, 354, 493, 508, 508, 510, 510, 574, 1015]}, "(ζ, ζ, 0)": {"ζ = 0": [0, 0, 0, 59, 59, 93, 120, 123, 136, 136, 138, 183, 184, 189, 189, 203, 209, 210, 223, 226, 226, 230, 285, 298, 353, 411, 412, 508, 508, 509, 574, 637, 858], "ζ = 1/4*": [50, 73, 100, 103, 116, 132, 158, 163, 169, 174, 187, 191, 196, 205, 206, 240, 241, 298, 299, 305, 308, 318, 322, 350, 369, 440, 468, 471, 474, 479, 569, 715, 833], "ζ = 1/2": [113, 120, 127, 128, 134, 139, 139, 139, 159, 159, 159, 160, 195, 202, 203, 208, 208, 320, 321, 346, 347, 413, 413, 425, 425, 436, 442, 450, 502, 504, 612, 775, 835]}, "(0, 0, ζ)": {"ζ = 0": [0, 0, 0, 59, 59, 93, 120, 120, 136, 136, 168, 183, 183, 189, 189, 203, 210, 210, 219, 226, 226, 230, 230, 285, 298, 353, 493, 508, 508, 509, 509, 574, 1015], "ζ = 1/2*": [21, 21, 22, 54, 54, 89, 122, 122, 135, 135, 171, 184, 184, 189, 189, 202, 211, 211, 217, 226, 226, 231, 231, 285, 298, 354, 493, 508, 508, 510, 510, 574, 1015], "ζ = 1": [33, 35, 35, 45, 45, 84, 125, 125, 133, 133, 174, 184, 184, 189, 189, 202, 211, 211, 214, 225, 225, 231, 231, 285, 298, 354, 493, 508, 508, 510, 510, 574, 1015]}}, "density_of_states": {"bin_width_cm-1": 100, "percent_of_modes": [8, 33, 17, 17, 14, 4, 1, 2, 3, 0, 0], "percent_imaginary": 0.7}, "mean_frequency_cm-1": null, "zero_point_energy_meV_per_atom": null, "vibrational_entropy_J_per_K_mol_atoms": null, "isochoric_heat_capacity_J_per_K_mol_atoms": null}, "ground_state": {"method": "r²SCAN", "program": "our DFT code", "energy_above_hull_meV_per_atom": 0, "magnetic_order": "none"}, "notes_on_the_results": {"notes": ["It isn't settled whether any mode is imaginary. Although no mode is imaginary at the wavevectors that were calculated, the interpolation makes 0.7% of the modes between them imaginary, down to 51i cm⁻¹. Calculated directly at q = (1/8, 1/8, 0), where it gave 50i, the lowest mode is 49 cm⁻¹.", "The zone's boundary is listed only where a wave doubles the cell. The softest mode there has 40% of its kinetic energy on Y, 23% on Se, 20% on Ti and 17% on O, and moves the atoms mostly along c.", "The sums over the modes don't count as values, since they need every mode to be real, which is in doubt. With every imaginary mode, which is 0.7% of all, taken as a real one of the same size, the sums over the zone give a mean frequency of 293 cm⁻¹, a zero-point energy of 54.5 meV per atom, and at 298 K an entropy of 23.6 and a heat capacity of 20.6 J/(K·mol of atoms). The lowest gap in the spectrum runs from 775 to 827 cm⁻¹.", "The remaining notes are on the crystal's structure and ground state.", "At its size, the gap in r²SCAN is typically 20 to 40% too narrow, by our tests, and can be under half the real one."]}, "run_times": {"this_property": ["Our DFT code, r²SCAN single point, 2 runs (11 atoms): 26 s (392 k-points) and 32 s (320 k-points) on 4 vCPUs (AMD EPYC).", "Our DFT code, r²SCAN single point, 38 runs: from 28 s (11 atoms, 392 k-points) to 3.2 min (88 atoms, 40 k-points) on 16 vCPUs (AMD EPYC), summing to 36 min.", "Our DFT code, r²SCAN DFPT permittivity and Born charges with their ground state (11 atoms, 200 k-points, further k-points of its own for the field's response): 31 s on 16 vCPUs (AMD EPYC).", "phonopy, phonon spectrum and thermal properties from given force constants (11 atoms): 5 s on 4 vCPUs (Intel Xeon).", "phonopy, phonon density of states from given force constants (11 atoms): 3 s on 4 vCPUs (Intel Xeon).", "phonopy, phonon dispersion from given force constants (11 atoms): 2 s on 4 vCPUs (Intel Xeon).", "Together these used 9.7 vCPU-hours."]}}